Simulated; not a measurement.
{"formula": "C13H11CuN3O6", "space_group": "P-1", "property": "relaxed structure and formation energy", "method": {"name": "r²SCAN+rVV10", "program": "dft", "known_error": "On molecular and organic crystals with hydrogen in our tests, none with a Hubbard U, it put 14 formation energies 0.1 eV per atom below their measured enthalpies, and made volumes 5% too small, on average. Its competing phases and elements may have used any of our builds. Put on one zero, their energies agreed within 0.13 meV per atom in nine of ten, but about one magnetic run in fifty ended in another state."}, "notes": ["The hull is built from a list of measured and predicted phases of these elements, in the same method. Most of those were relaxed by a learned potential and then loosely by DFT, which in a few left the potential's cell as it was.", "In our tests the cohesive energies of 22 transition metals missed by 0.4 eV per atom on average, and a compound carries its elements' errors in proportion.", "The formation energy leaves out zero-point energy, which matters with so much hydrogen.", "The cohesive energy is relative to free atoms, and not to free molecules.", "An organic compound can lie far above the hull and still keep, since its bonds change only over high barriers.", "The groups are judged by their atoms' distances, and leave out bonds to metals.", "A label such as C1 counts that element's sites, in the structure's order.", "The formation energy is relative to fcc Cu, graphite, O₂ molecules, N₂ molecules and H₂ molecules.", "Our list of phases has no other structure of this formula, so none was compared.", "r²SCAN binds monovalent Cu in oxides too weakly against divalent Cu and the metal, by about 0.1 eV for each Cu atom in our test against measurement. So it makes Cu₂O unstable against CuO and Cu, though the real one is stable.", "Without a U, the gap in r²SCAN+rVV10 of a compound with moments on an open d shell can be several times too narrow.", "r²SCAN+rVV10 can choose the wrong magnetic order, or give one to a crystal that really has none."], "caution": "Some of these results are doubtful; see the notes after them.", "structure": {"cell": {"a": 6.682, "b": 7.038, "c": 14.858, "alpha": 75.37, "beta": 87.21, "gamma": 68.87}, "sites": [["Cu", "2i", 0.1018, 0.4321, 0.2312], ["C", "2i", -0.0017, 0.1841, 0.5932], ["C", "2i", 0.0781, 0.7053, 0.3396], ["C", "2i", 0.1492, 0.1571, 0.1151], ["C", "2i", 0.1746, 0.2097, 0.5446], ["C", "2i", 0.1798, 0.4529, 0.6301], ["C", "2i", 0.1932, 0.0784, 0.0375], ["C", "2i", 0.2498, 0.6087, 0.661], ["C", "2i", 0.2622, 0.709, 0.2776], ["C", "2i", 0.2597, 0.4337, 0.0469], ["C", "2i", 0.2659, 0.3472, 0.5618], ["C", "2i", 0.2692, 0.1862, 0.9595], ["C", "2i", 0.3042, 0.3671, 0.9659], ["C", "2i", 0.3122, 0.1206, 0.8733], ["O", "2i", 0.1564, 0.6624, 0.734], ["O", "2i", 0.2861, 0.6069, 0.2148], ["O", "2i", 0.3162, 0.9303, 0.7769], ["O", "2i", 0.3151, 0.1645, 0.3407], ["O", "2i", 0.3771, 0.806, 0.2882], ["O", "2i", 0.3825, 0.6762, 0.6177], ["N", "2i", 0.0159, 0.4206, 0.6769], ["N", "2i", 0.1808, 0.3318, 0.1204], ["N", "2i", 0.2653, 0.9652, 0.8631], ["H", "2i", 0.0779, 0.9198, 0.4193], ["H", "2i", 0.0852, 0.081, 0.1756], ["H", "2i", 0.1672, 0.9353, 0.0378], ["H", "2i", 0.2398, 0.1258, 0.4916], ["H", "2i", 0.2614, 0.8202, 0.7712], ["H", "2i", 0.2842, 0.5728, 0.0544], ["H", "2i", 0.3626, 0.0323, 0.3218], ["H", "2i", 0.3626, 0.4561, 0.9071], ["H", "2i", 0.4011, 0.3703, 0.5236], ["H", "2i", 0.3866, 0.2033, 0.8179], ["H", "2i", 0.4429, 0.197, 0.3479]], "relaxed_in": "r²SCAN+rVV10", "before_relaxation": {"source": "a measured one from the Crystallography Open Database", "space_group": "P-1", "cell": {"a": 6.783, "b": 7.186, "c": 14.875, "alpha": 76.15, "beta": 87.15, "gamma": 69.74}, "sites": [["Cu", "2i", 0.1009, 0.4344, 0.2315], ["C", "2i", 0.0017, 0.1862, 0.5924], ["C", "2i", 0.0738, 0.7065, 0.3409], ["C", "2i", 0.1496, 0.1614, 0.1135], ["C", "2i", 0.1751, 0.2134, 0.5438], ["C", "2i", 0.1803, 0.4515, 0.6296], ["C", "2i", 0.1953, 0.0819, 0.0364], ["C", "2i", 0.2478, 0.6059, 0.6623], ["C", "2i", 0.2552, 0.7132, 0.2769], ["C", "2i", 0.2584, 0.4329, 0.0457], ["C", "2i", 0.2656, 0.3486, 0.5617], ["C", "2i", 0.272, 0.1863, 0.9588], ["C", "2i", 0.3053, 0.3645, 0.9649], ["C", "2i", 0.3155, 0.1167, 0.8727], ["O", "2i", 0.1531, 0.6594, 0.7346], ["O", "2i", 0.2781, 0.6117, 0.2144], ["O", "2i", 0.3123, 0.9296, 0.7767], ["O", "2i", 0.3142, 0.1739, 0.3358], ["O", "2i", 0.3651, 0.8118, 0.2872], ["O", "2i", 0.3813, 0.6698, 0.6204], ["N", "2i", 0.0162, 0.4206, 0.6758], ["N", "2i", 0.1797, 0.3338, 0.1191], ["N", "2i", 0.2611, 0.9683, 0.8636], ["H", "2i", 0.0621, 0.9038, 0.4203], ["H", "2i", 0.0942, 0.0913, 0.1651], ["H", "2i", 0.1751, 0.9578, 0.0358], ["H", "2i", 0.2321, 0.1389, 0.4981], ["H", "2i", 0.2624, 0.8426, 0.7686], ["H", "2i", 0.2826, 0.5535, 0.0494], ["H", "2i", 0.3297, 0.064, 0.3211], ["H", "2i", 0.3596, 0.4381, 0.9141], ["H", "2i", 0.3821, 0.3693, 0.5281], ["H", "2i", 0.3833, 0.1811, 0.8241], ["H", "2i", 0.4271, 0.1906, 0.3414]]}}, "values": {"formation_energy_eV_per_atom": -0.33, "energy_above_hull_meV_per_atom": 256, "cohesive_energy_eV_per_atom": 5.08, "band_gap_eV": 1.76, "gap_is_direct": false, "least_direct_gap_eV": 1.98, "density_g_per_cm3": 1.94, "volume_Å3_per_atom": 9.26, "magnetic_order": "ferromagnetic", "kind_of_order_is_decided_in_this_method": false, "net_moment_μB_per_formula_unit": 1.0, "covalent_groups_of_non_metals_per_formula_unit": {"C7H3NO4": 1, "C6H6N2O": 1, "H2O": 1}, "dimensions_of_bonding": 0, "is_polar": false, "nearest_neighbours_Å": {"O–H": 0.98, "C–H": 1.08, "C–O": 1.23, "C–N": 1.29, "C–C": 1.38, "Cu–N": 1.89}, "neighbours": {"Cu": "2 N at 1.89 and 1.93 Å and 3 O (1 at 2.00, 1 at 2.06 and 1 at 2.23 Å) [CuN₂O₃ square pyramid]", "C1, C4, C6, C10 and C12": "1 H at 1.08 Å and 2 C at 1.38 to 1.40 Å (C–C–C 118 to 121°)", "C2 and C5": "1 N at 1.33 Å and 2 C at 1.38 to 1.51 Å", "C3, C9 and C13": "1 H at 1.08 to 1.09 Å, 1 N at 1.29 to 1.34 Å and 1 C at 1.38 to 1.45 Å (N–C–C 120 to 123°)", "C7 and C8": "2 O at 1.23 to 1.30 Å (124 to 125° apart) and 1 C at 1.51 Å", "C11": "3 C (2 at 1.40 and 1 at 1.45 Å)", "O1 and O2": "1 C at 1.28 to 1.30 Å and 1 Cu at 2.00 to 2.06 Å (C–O–Cu 113°)", "O3": "1 H at 0.99 Å and 1 N at 1.37 Å", "O4": "2 H at 0.98 Å (107° apart) and 1 Cu at 2.23 Å", "O5 and O6": "1 C at 1.23 to 1.24 Å", "N1 and N2": "2 C at 1.33 to 1.34 Å (119 to 123° apart) and 1 Cu at 1.89 to 1.93 Å", "N3": "1 C at 1.29 Å and 1 O at 1.37 Å (C–N–O 111°)", "H1, H2, H3, H4, H6, H8, H9 and H10": "1 C at 1.08 to 1.09 Å", "H5": "1 O at 0.99 Å, facing 1 O at 1.71 Å (O–H···O 166°)", "H7 and H11": "1 O at 0.98 Å, facing 1 O at 1.76 to 1.86 Å (O–H···O 160 to 165°)"}, "lowest_mixture_of_other_formulas": [{"formula": "NH4HCO3", "space_group": "Pccn", "share_of_atoms": 0.515, "formation_energy_eV_per_atom": -0.965, "structure_is_from": "the Materials Project"}, {"formula": "C", "share_of_atoms": 0.32}, {"formula": "NH4CH2O2N", "space_group": "Ibam", "share_of_atoms": 0.121, "formation_energy_eV_per_atom": -0.731, "structure_is_from": "the Materials Project"}, {"formula": "Cu", "share_of_atoms": 0.029}, {"formula": "N2", "space_group": "P4_2/mnm", "share_of_atoms": 0.015, "formation_energy_eV_per_atom": -0.047, "structure_is_from": "the Materials Project"}], "energy_above_that_mixture_meV_per_atom": 256}, "measured": ["Measured at 120 K: a = 6.783 Å, b = 7.186 Å, c = 14.875 Å, α = 76.15°, β = 87.15° and γ = 69.74° (Mutambi, Acta Crystallographica E, 2008; COD 2219056). The relaxed volume is 4.5% smaller. In the measured cell, the relaxed fractional coordinates put every atom but H within 0.09 Å of its measured place, and every H within 0.26 Å. A measured place of H is often rough, above all where it was found with X-rays, which hardly see H and put it too near the atom that it is bonded to."], "notes_on_the_results": {"notes": ["DFT reaches this structure both by itself and after a learned potential has taken the relaxation's first steps. No distortion of lower symmetry was looked for, except any that an order of spins or orbitals brings, so the crystal may be unstable against one.", "The lowest orders that were compared lie within 1 meV per magnetic atom of each other, so in this method the crystal would order only below about 10 K, if at all, unless other pairs of spins couple more strongly.", "The strongest bonds, judged by their lengths, form separate CuC₁₃O₆N₃H₁₁ groups, and the shortest contact between those is O–H at 1.71 Å. Between atoms other than H it is O–O at 2.69 Å.", "The magnetic order is undecided, since the lowest states are too close to rank with confidence.", "The band gap runs from the top of the valence bands at the zone-boundary point k = (0.5, 0.5, 0) in the majority spin to the bottom of the conduction bands at Γ in the other. The least direct gap within one spin lies at a point near k = (0.18, −0.03, 0.38). Here k is in the reciprocal axes of the conventional cell."]}, "run_times": {"relaxation_and_ground_state": ["The learned potential PET-MAD, first guess at the structure, which DFT may not use (68 atoms): 62 s on 4 vCPUs (AMD EPYC).", "r²SCAN+rVV10 single point, 25 runs: from 8 s (68 atoms, 12 k-points, light settings) to 42 s (136 atoms, 8 k-points, spin-polarised, light settings) on 16 vCPUs, summing to 11 min.", "r²SCAN+rVV10 relaxation, 5 runs (68 atoms, spin-polarised): from 44 s (18 k-points, 2 steps) to 3.1 min (18 k-points, 14 steps) on 16 vCPUs, summing to 8.6 min.", "r²SCAN+rVV10 single point with band energies, 2 runs (68 atoms, 72 k-points, spin-polarised): 58 s (bands at 31 k-points) and 3.4 min (bands at 54 k-points) on 16 vCPUs.", "Together these used 6.3 vCPU-hours."]}}